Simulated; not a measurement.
{"formula": "Sr2SnS4", "space_group": "Cmmm", "property": "band gap", "method": {"name": "HSE06, without phonons or spin–orbit coupling, but for the values that name the coupling", "program": "dft", "known_error": "In our tests on 150 semiconductors to which it gave 1 to 4 eV, HSE06 missed the measured gap by 0.3 eV on average, and was up to about 1 eV too narrow in ionic ones."}, "notes": ["The change that spin–orbit coupling makes to the gap is from HSE06 made self-consistent with it."], "caution": "The crystal's structure or ground state is in some doubt; see the notes after the results.", "values": {"band_gap_eV": 1.84, "gap_type": "direct", "valence_top_at": "Γ", "conduction_bottom_at": "Γ", "least_direct_gap_eV": 1.84, "band_gap_with_spin_orbit_eV": 1.83, "least_direct_gap_with_spin_orbit_eV": 1.83}, "structure": {"cell": {"a": 8.663, "b": 11.729, "c": 3.95}, "sites": [["Sr", "4e", 0.25, 0.25, 0], ["Sn", "2c", 0.5, 0, 0.5], ["S", "4g", 0.2971, 0, 0], ["S", "4j", 0, 0.2796, 0.5]], "relaxed_in": "r²SCAN+rVV10", "starting_structure": "a calculated one from the Alexandria database"}, "ground_state": {"method": "r²SCAN+rVV10", "program": "dft", "energy_above_hull_meV_per_atom": 83, "band_gap_eV": 1.21, "band_gap_with_spin_orbit_eV": 1.21, "magnetic_order": "none"}, "notes_on_the_results": {"notes": ["The remaining notes are on the crystal's structure and ground state.", "Another structure of this formula, a measured one (COD 1536641) in space group Ama2, lies 63 meV per atom below the crystal."]}, "run_times": {"this_property": ["HSE06 single point with band energies (7 atoms, 105 k-points, bands at 5 k-points): 10 s on 16 vCPUs (AMD EPYC).", "HSE06 single point (7 atoms, 24 k-points): 8 s on 16 vCPUs (Intel Xeon).", "HSE06+SOC single point (7 atoms, 24 k-points): 47 s on 16 vCPUs (Intel Xeon).", "Together these used 17 vCPU-minutes."]}}